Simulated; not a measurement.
{"formula": "W3Te2Se4", "space_group": "P-6m2", "property": "point defect", "of": {"defect": "W vacancy", "site": ["W", "1a", 0, 0, 0]}, "method": {"name": "HSE06 supercell at one k-point, with the atoms held where r²SCAN+rVV10 left them after a search in PBEsol, and corrected for its size", "program": "VASP 6.6.1, with our DFT code for the band gap and the permittivities, our DFT code for the step to the valence-band top, our DFT code for the search for higher spins, and pydefect 0.10.1 for the correction", "known_error": "This sort of defect wasn't checked systematically, but donors' levels deeper than 0.1 eV were 0.3 eV from measured ones on average, and anion vacancies' 0.5 eV. Any check of this hybrid's levels against measurement, here or in the notes, used r²SCAN's step from the supercell's highest filled level to the valence-band top. None was repeated with the hybrid's own step, which is used here. That step is calculated in our DFT code, and is taken to be the same in VASP."}, "notes": ["Charges from +2 to −4 were calculated, in a supercell of 81 atoms whose images lie 10.1 Å apart. There, at one mean-value k-point, away from Γ, VASP relaxed 39 defect structures with PBEsol, and then, with r²SCAN+rVV10, the best at each charge that the defect held. A relaxation stops, often at its first step in the second functional, once it is predicted to gain under 4 meV more in the first or 8 meV in the second, and that gain is counted. One that runs out of steps may have up to 50 meV left. The size correction (after Kumagai and Oba) uses a static permittivity of 6.0 to 16.1 by axis. Of two sites it is on the one that is lowest at a charge of −4, by 1.83 eV in PBEsol. Its other charges were started only there, and on another site its levels may differ.", "The remaining notes are on the crystal's structure and ground state.", "Without spin–orbit coupling, a narrow gap in r²SCAN+rVV10 of a compound of Sb, Te, Hg or Tl can be too wide as well as too narrow.", "With spin–orbit coupling a gap in r²SCAN+rVV10 is usually too narrow, so it needn't be nearer the real one than the gap without."], "caution": "Some of these results are doubtful; see the notes after them.", "structure": {"cell": {"a": 3.373, "c": 20.91}, "sites": [["W", "1a", 0, 0, 0], ["W", "2h", "1/3", "2/3", 0.3295], ["Te", "2h", "1/3", "2/3", 0.0893], ["Se", "2g", 0, 0, 0.251], ["Se", "2g", 0, 0, 0.4079]], "relaxed_in": "r²SCAN+rVV10", "starting_structure": "a calculated one from the Alexandria database"}, "values": {"host_band_gap_eV": 1.09, "stable_charges": [1, 0, -1, -2], "transition_levels": [{"charges": "+1/0", "above_valence_band_eV": 0.39, "below_conduction_band_eV": 0.7}, {"charges": "0/-1", "above_valence_band_eV": 0.78, "below_conduction_band_eV": 0.31}, {"charges": "-1/-2", "above_valence_band_eV": 0.99, "below_conduction_band_eV": 0.1}]}, "ground_state": {"method": "r²SCAN+rVV10", "program": "our DFT code", "energy_above_hull_meV_per_atom": 50, "magnetic_order": "none"}, "notes_on_the_results": {"notes": ["VASP then ran HSE06 on five of the defect's structures and on the perfect cell, with the atoms held. Those are the states that were stable in r²SCAN or might become so, and the hybrid hasn't tested any other charge. The valence-band top is the perfect cell's highest level, moved by HSE06's own step from its k-point to the true top, and the gap of 1.1 eV is HSE06's by our DFT code. These values leave out spin–orbit coupling, which narrows the ground state's gap by 0.24 eV. The step from the perfect cell's highest filled level to the valence-band top is 0.22 eV, by two HSE06 runs in our DFT code on r²SCAN+rVV10's structures: the perfect supercell at its one k-point, and the crystal's own cell on a k-mesh. Having only one k-point shifts that level, usually downwards through the exact exchange, and counting the step from it cancels that error.", "A hybrid can put a charge's structures and spins in another order than r²SCAN+rVV10 does, and tends to favour bonds between anions. So any other one that r²SCAN+rVV10 had relaxed was to be repeated too, if by r²SCAN+rVV10's differences of energy it would come within 0.2 eV of being stable in HSE06, or within 0.8 eV where it has more such bonds than r²SCAN+rVV10's choice. That added three runs, at a charge of +2, 0 and −1, but none of them changes the stable states.", "As the Fermi level rises through the gap, the defect's charge goes from +1 to 0, then −1, then −2. (+1/0) lies 0.39 eV above the valence-band top and 0.70 eV below the conduction-band bottom. (0/−1) lies 0.78 eV above the valence-band top and 0.31 eV below the conduction-band bottom. (−1/−2) lies 0.99 eV above the valence-band top and 0.10 eV below the conduction-band bottom.", "Counting from the valence-band top, the study from r²SCAN+rVV10's energies, in the same gap, has (+2/+1) at 0.10 eV; (+1/0) at 0.41 eV; (0/−1) at 0.75 eV.", "At a charge of −2, its 6 nearest Te (at first 2.70 Å away) move by up to 0.3 Å inwards, and two Te have formed a bond of 3.21 Å. At a charge of −1, with one unpaired electron and 71% of the atoms' spin on four Te and three W, its 6 nearest Te (at first 2.70 Å away) move by 0.1 to 0.3 Å inwards, and two Te have formed a bond of 3.15 Å. At a charge of 0, its 6 nearest Te (at first 2.70 Å away) move about 0.15 Å inwards, and two Te have formed a bond of 3.10 Å. At a charge of +1, with one unpaired electron and 49% of the atoms' spin on two W, its 6 nearest Te (at first 2.70 Å away) move about 0.15 Å inwards, and two Te have formed a bond of 3.11 Å.", "Where a closed shell's last filled and first empty orbitals lay close in energy and were at least partly localised, our DFT code relaxed it in r²SCAN+rVV10 both without spin and as a triplet. For the charge of 0, where they lay 0.27 eV apart, the triplet lies 0.08 eV higher than the closed shell. So the spin at 0 is unsure in r²SCAN+rVV10. Our DFT code then ran HSE06 on both spins, each held at its own structure in r²SCAN+rVV10. In HSE06 the triplet at 0 is 0.03 eV higher than the closed shell. That is too near for HSE06 to settle the spin. No state with opposed spins and no net moment was sought.", "At a charge of −2 or above, the vacancy's holes can bond the anions around it in many ways. So further starting structures brought those anions together, or moved one towards the empty site. The most promising new structures, if any, were also relaxed in r²SCAN+rVV10, and count where it finds them clearly lower. A still lower one isn't ruled out. That near the conduction-band bottom, and at so high a charge, (−1/−2) may not lie in the gap at all, given the error of the correction for the cell's size. Not every starting structure settled in the search for a distortion that traps a hole at a charge of −2, so a lower state at a charge of −1 may have been missed.", "The charge −1 is stable by only 0.10 eV, which is within this method's error, so it may not be stable at all."]}, "run_times": {"this_property": ["Our DFT code, r²SCAN single point, 2 runs (9 atoms): 12 s (98 k-points) and 16 s (242 k-points) on 4 vCPUs (AMD EPYC).", "Our DFT code, r²SCAN single point with band energies, 2 runs (9 atoms, 98 k-points): 12 s (bands at 6 k-points) and 16 s (bands at 39 k-points) on 4 vCPUs (AMD EPYC).", "Our DFT code, HSE06 single point with band energies (9 atoms, 128 k-points, bands at 3 k-points): 1.8 min on 16 vCPUs (AMD EPYC).", "Our DFT code, r²SCAN single point with band energies (9 atoms, 162 k-points, bands at 4 k-points): 12 s on 4 vCPUs (AMD EPYC).", "Our DFT code, r²SCAN DFPT Γ-point phonons, permittivity and Born charges with their ground state (9 atoms, 242 k-points, further k-points of its own for the field's response): 75 s on 16 vCPUs (AMD EPYC).", "pydefect, finite-size charge corrections, 43 runs: 2 to 4 s each on 4 vCPUs, summing to 2.0 min.", "Our DFT code, r²SCAN+rVV10 relaxation of a supercell's atoms, to compare its spins (80 atoms, 1 k-point, 2 steps): 2.1 min on 4 vCPUs (Intel Xeon).", "Our DFT code, r²SCAN+rVV10 relaxation of a supercell's atoms, to compare its spins (80 atoms, 1 k-point, spin-polarised, 3 steps): 5.4 min on 16 vCPUs (Intel Xeon).", "Our DFT code, HSE06 single point of a supercell, to compare its spins, 2 runs (80 atoms, 1 k-point): 15 min and 16 min (spin-polarised) on 4 vCPUs (Intel Xeon).", "Our DFT code, HSE06 single point of the perfect supercell for the step to the valence-band top (81 atoms, 1 k-point): 40 s on 16 vCPUs (Intel Xeon).", "Our DFT code, HSE06 single point with band edges for the step to the valence-band top (9 atoms, 162 k-points): 18 s on 16 vCPUs (Intel Xeon).", "Its runs, timed or not, include those on the perfect crystal, and the semilocal search for the defect's structures."]}}